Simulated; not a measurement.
{"formula": "NaFeTiTe3", "space_group": "P-1", "property": "refractive index and optical absorption", "method": {"name": "r²SCAN by independent particles, moved to HSE06's gap, without excitons, local fields, phonons or spin–orbit coupling", "program": "dft", "known_error": "We have no test on magnets, and in our tests on 54 other crystals with direct gaps over 1.2 eV, it missed the refractive index measured below the gap by 3% on average."}, "notes": ["Spin–orbit coupling, which is left out, narrows the band gap by an estimated 0.08 eV, and may move the onsets by as much.", "HSE06 can open a false gap in a magnetic chalcogenide, pnictide or intermetallic compound of V, Cr, Fe, Co or Ni that is really a metal, or make a real gap far too wide: in one of our tests three times the measured one.", "The onsets share the error of HSE06's gap. In our tests on 44 magnetic insulators of 3d metals, HSE06 missed the measured gap, mostly an edge of absorption, by 0.7 eV on average, and was usually too wide.", "The remaining notes are on the crystal's structure and ground state.", "r²SCAN's large moments can open a gap in a chalcogenide or pnictide of Fe, Co or Ni that is really a metal, as FeSe is, though a real gap may also be over twice as wide.", "r²SCAN can choose the wrong magnetic order, or give one to a crystal that really has none.", "r²SCAN puts the magnetic metals Cr, Fe and Co too low in energy beside many of their compounds, so this crystal's energy above the hull may be too high."], "caution": "Some of these results are doubtful; see the notes after them.", "structure": {"cell": {"a": 7.902, "b": 8.421, "c": 10.83, "alpha": 71.27, "beta": 69.33, "gamma": 89.58}, "sites": [["Na", "2i", 0.0035, 0.2383, 0.233], ["Na", "2i", 0.4912, 0.7564, 0.7684], ["Fe", "2i", 0.1512, 0.071, 0.9106], ["Fe", "2i", 0.2959, 0.906, 0.1095], ["Ti", "2i", 0.0365, 0.2956, 0.6809], ["Ti", "2i", 0.4369, 0.6839, 0.3361], ["Te", "2i", 0.101, 0.7287, 0.0369], ["Te", "2i", 0.1849, 0.4358, 0.3709], ["Te", "2i", 0.1911, 0.9175, 0.3595], ["Te", "2i", 0.3083, 0.0871, 0.6489], ["Te", "2i", 0.3083, 0.5553, 0.6355], ["Te", "2i", 0.4001, 0.2366, 0.9585]], "relaxed_in": "r²SCAN", "starting_structure": "a calculated one from the Open Quantum Materials Database"}, "values": {"refractive_index_at_long_wavelengths": 3.83, "electronic_permittivity": 14.7, "refractive_index_at_589_nm": 3.54, "refractive_index_at_589_nm_by_polarisation": {"at 41° from b": 3.51, "at 31° from c": 3.18, "at 4° from a": 3.96}, "birefringence_at_long_wavelengths": 1.359, "birefringence_at_589_nm": 0.775, "abbe_number": null, "onset_of_direct_absorption_at_1_per_μm_eV": 0.74, "onset_above_band_gap_eV": 0.03, "onset_of_direct_absorption_at_10_per_μm_eV": 0.86, "direct_absorption_at_589_nm_per_μm": 34, "efficiency_of_an_ideal_solar_cell_0.5_μm_thick_by_direct_absorption_percent": 23.4}, "ground_state": {"method": "r²SCAN", "program": "dft", "energy_above_hull_meV_per_atom": 14, "magnetic_order": "antiferromagnetic"}, "notes_on_the_results": {"notes": ["Every transition is moved up by 0.44 eV, which makes the least direct gap 0.72 eV, as in HSE06. That is also its band gap, to within 0.02 eV.", "The transition across r²SCAN's least direct gap is forbidden or nearly so: its Kane energy 2|p|²/m is under 0.01 eV. The first transition at that point whose mean Kane energy is 1 eV or more lies 1.96 eV higher.", "Some polarisation reaches 1 per μm at 0.73 eV, and at 0.88 eV all of them do, a spread of 0.14 eV. The first polarisation lies at 12° from a and the last at 30° from b, 85° apart.", "Up to 8 eV, the mean ε₂, smoothed by 0.1 eV, has peaks of 11 at 0.9 eV, 10 at 2.2 eV and 9.5 at 3.4 eV.", "Light of 589 nm lies above the direct gap, so the index there is the real part of a complex one, which we haven't tested and which can change fast with the wavelength. The mean index doesn't rise from 656 nm to 486, where it is 3.58 and 2.94, so it has no Abbe number.", "Sunlight (AM1.5G) offers 60.0 mA/cm² above the band gap of 0.71 eV, of which a film 500 nm thick on a mirror, with no reflection at its front, absorbs 58.4. With only the radiative loss of a perfect absorber with that gap, a film's efficiency would be 23.4%. That is as uncertain as the absorption near the edge.", "The shift exceeds the gap that it corrects, so the strength of the absorption near the edge is uncertain. Where that absorption is strong, the index is uncertain too, even at long wavelengths. In a magnet one shift for all transitions is crude, and those within an ion's own shell, which colour many such crystals, are missing. If p, d or f levels of Te form a band edge, spin–orbit coupling mixes them, which can brighten a weak or forbidden transition, though not one that parity forbids, and can shrink the spread between polarisations.", "The remaining notes are on the crystal's structure and ground state.", "The crystal's relaxation began in space group P2_1/m with 12 atoms in the primitive cell, and didn't keep that symmetry.", "The ground state's band edges weren't searched for again with spin–orbit coupling, so its gap with that may be too wide."]}, "run_times": {"this_property": ["HSE06 single point with band energies, 3 runs (48 atoms, 6 k-points, spin-polarised): from 3.6 min (bands at 2 k-points) to 7.9 min (bands at 7 k-points) on 32 vCPUs (Intel Xeon), summing to 16 min.", "PBEsol+U single point, 2 runs (48 atoms, 4 k-points, spin-polarised): 20 to 37 s each on 16 vCPUs (Intel Xeon).", "PBEsol+U search for the lowest filling of the orbitals (48 atoms, 4 k-points, spin-polarised, light settings): 16 min on 16 vCPUs (Intel Xeon).", "r²SCAN single point with independent-particle optics (48 atoms, 48 k-points, 647 bands, k·p interpolation between the k-points, spin-polarised): 19 min on 16 vCPUs (Intel Xeon).", "r²SCAN single point with independent-particle optics (48 atoms, 48 k-points, 1 k-point for the optics, 140 empty bands, spin-polarised): 14 min on 16 vCPUs (Intel Xeon).", "Together these used 22 vCPU-hours."]}}